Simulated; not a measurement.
{"formula": "YNi5Ge2", "space_group": "Immm", "property": "electric field gradients and quadrupole couplings", "method": {"name": "r²SCAN", "program": "our DFT code", "known_error": "In our tests on 74 crystals, 83 quadrupole couplings of various elements lay typically 10% from the measured ones, and within 25% four times in five, though small ones can be far off."}, "notes": ["The gradients are for atoms at rest. Vzz is the tensor's principal value of largest size. A coupling is the size of eQVzz/h, for the isotope's tabulated quadrupole moment Q (Stone, IAEA, INDC(NDS)-0833, 2021). A site's number counts its element's sites in the structure's order."], "caution": "Some of these results are doubtful; see the notes after them.", "structure": {"cell": {"a": 3.634, "b": 6.614, "c": 9.175}, "sites": [["Y", "2a", 0, 0, 0], ["Ni", "2d", 0.5, 0, 0.5], ["Ni", "8l", 0, 0.1861, 0.3592], ["Ge", "4j", 0.5, 0, 0.2509]], "relaxed_in": "r²SCAN", "starting_structure": "a calculated one from the Alexandria database"}, "values": {"sites": {"Y": {"Vzz_1e21_V_per_m2": -4.6, "asymmetry": 0.73}, "Ni1": {"Vzz_1e21_V_per_m2": 0.69, "asymmetry": 0.58, "isotope": "61Ni", "quadrupole_coupling_size_MHz": 2.71, "highest_NQR_line_MHz": 1.43}, "Ni2": {"Vzz_1e21_V_per_m2": 1.05, "asymmetry": 0.94, "isotope": "61Ni", "quadrupole_coupling_size_MHz": 4.12, "highest_NQR_line_MHz": 2.35}, "Ge": {"Vzz_1e21_V_per_m2": 5.57, "asymmetry": 0.27, "Vzz_axis": "along a", "isotope": "73Ge", "quadrupole_coupling_size_MHz": 26.4, "highest_NQR_line_MHz": 4.38}}}, "ground_state": {"method": "r²SCAN", "program": "our DFT code", "energy_above_hull_meV_per_atom": 54, "magnetic_order": "none"}, "notes_on_the_results": {"notes": ["By Löwdin's projections, Ge's p orbital along the axis of Vzz holds 1.04 electrons, and the two across it 1.12 each on average. These counts move charge from anions to cations, so they compare only between sites with like neighbours, and to about 0.03 electron. In our tests an imbalance of under 0.2 electron followed the gradient poorly.", "The gradient at Ni1 and Ni2 is less sure than the known error says. In our repeats of gradients over 0.3 × 10²¹ V/m² that passed our other checks, our DFT code's and VASP's sizes differed by over a quarter at 17 of 48 sites of Ni and 12 of 44 of Ir, against 4% of all others.", "At Y, Ni1 and Ni2, a coarser mesh of k-points may change the gradient by up to a quarter, or by 0.04 × 10²¹ V/m² where it is small.", "Where the asymmetry is near 1, Vzz's sign and axis say little."]}, "run_times": {"this_property": ["Our DFT code, r²SCAN single point with electric field gradients, 2 runs (8 atoms): 23 s (1,728 k-points) and 39 s (3,645 k-points) on 16 vCPUs (Intel Xeon).", "Our DFT code, r²SCAN single point (8 atoms, 864 k-points): 41 s on 4 vCPUs (Intel Xeon).", "Together these used 19 vCPU-minutes."]}}